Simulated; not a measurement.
{"formula": "Pt2Ga5", "space_group": "C2/c", "property": "orbital make-up of the electronic states", "method": {"name": "r²SCAN, with Löwdin's projections of the states", "program": "our DFT code", "known_error": "In our tests on 61 crystals, our DFT code and VASP agreed within 0.05 eV on a centre and 1 point on a share nine times in ten, but another choice of orbitals often changes a share by 10 to 60% of itself, and typically moves a centre by 0.1 eV, or by 0.3 for an early metal's d and 0.7 for a metal's p."}, "notes": ["Our DFT code projects the states on free atoms' orbitals, made orthogonal by Löwdin's method, and our own script averages over energy, so counts and shares are approximate.", "A shell's centre is the mean energy of the middle 80% of its filled states, over all its element's atoms, and its marks are the means around their 10% and 90% points. Its count includes its share of the bonds, so a formally empty shell has one too.", "Energies are from the Fermi level, and states are counted down to −12 eV, or −17 for Ga 4s and Ga 4p. A shell may have gaps between its marks, so its centre is a mean and needn't be a level. Weight in a distant band can pull a mark far out, and the centre too.", "Densities of states are of both spins, and are converged to about 5%, except beside narrow peaks and in dips. Those at the Fermi level are averaged over about 0.1 eV, so beside a steep edge they take in its tail.", "The rest of the states lies in shells that aren't named, such as most elements' outer s, or in no orbital, as between the atoms. Most metals' empty p shells aren't projected on, so their neighbours' counts and shares take in part of that weight.", "These states are calculated without spin–orbit coupling, which would split Pt 5d."], "values": {"filled_shells": {"Pt 5d": {"electrons_per_atom": 8.9, "centre_eV": -4.23, "lower_mark_eV": -6.2, "upper_mark_eV": -2.3}, "Ga 4s": {"electrons_per_atom": 1.1, "centre_eV": -6.57, "lower_mark_eV": -10.0, "upper_mark_eV": -1.6}, "Ga 4p": {"electrons_per_atom": 2.0, "centre_eV": -4.13, "lower_mark_eV": -8.9, "upper_mark_eV": -0.7}}, "states_at_the_fermi_level_per_eV_per_atom": 0.18, "mean_states_per_eV_per_atom_in_ranges_from_the_fermi_level": {"−1.5 to 0 eV": 0.35, "−0.3 to 0 eV": 0.25, "0 to 0.3 eV": 0.2, "0 to 1.5 eV": 0.28}, "shares_at_the_fermi_level_percent": {"Ga 4p": 62, "Pt 5d": 19, "Ga 4s": 15, "the rest": 5}, "states_at_the_fermi_level_per_eV_per_atom_of_its_element": {"Pt 5d": 0.12, "Ga 4s": 0.037, "Ga 4p": 0.16}}, "structure": {"cell": {"a": 12.087, "b": 6.25, "c": 6.424, "beta": 96.28}, "sites": [["Pt", "8f", 0.1032, 0.2273, 0.1105], ["Ga", "4e", 0, 0.8944, 0.25], ["Ga", "8f", 0.0944, 0.3892, 0.4646], ["Ga", "8f", 0.218, 0.0402, 0.85]], "relaxed_in": "r²SCAN", "starting_structure": "a calculated one from the Alexandria database"}, "ground_state": {"method": "r²SCAN", "program": "our DFT code", "energy_above_hull_meV_per_atom": 83, "magnetic_order": "none"}, "notes_on_the_results": {"notes": ["Within 1.5 eV of the Fermi level the density of states, per eV and atom and averaged over about 0.1 eV, is highest (0.45) at −1.35 eV. Within 1.5 eV of the Fermi level it is lowest (0.18) at +0.05 eV."]}, "run_times": {"this_property": ["Our DFT code, r²SCAN single point with density of states (14 atoms, 294 k-points, 1,584-point k-mesh for the density of states): 62 s on 16 vCPUs (AMD EPYC)."]}}